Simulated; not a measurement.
{"formula": "RaGaSnH", "space_group": "P3m1", "property": "spin–orbit splittings at the band edges", "method": {"name": "r²SCAN with spin–orbit coupling", "program": "dft", "known_error": "In our tests on 11 semiconductors with no atom heavier than tellurium, r²SCAN's split-off energies were typically 5% under the measured ones (in Carrier and Wei, arXiv:cond-mat/0403409), while its gaps are usually too narrow, and its spin splittings have had only one test against measurement (Sakano et al., arXiv:1205.3005)."}, "notes": ["The bands, and so the gap, were made self-consistent with spin–orbit coupling, with no atom moved.", "The remaining notes are on the crystal's structure and ground state.", "Nearly all the compounds of Ra from which the hull is built are copies of like elements' compounds, so a missing competing phase is likelier than usual.", "With spin–orbit coupling a gap in r²SCAN+rVV10 is usually too narrow, so it needn't be nearer the real one than the gap without."], "caution": "Some of these results are doubtful; see the notes after them.", "values": {"r²SCAN_gap_without_the_coupling_eV": 0.43, "r²SCAN_gap_with_the_coupling_eV": 0.3, "valence_top_at": "A", "conduction_bottom_at": "A", "valence_spin_splitting_meV": 0, "valence_spin_splitting_coefficient_α_eV_Å": "under 0.05", "conduction_spin_splitting_meV": 0, "conduction_spin_splitting_coefficient_α_eV_Å": 0.28}, "structure": {"cell": {"a": 4.599, "c": 5.518}, "sites": [["Ra", "1a", 0, 0, 0], ["Ga", "1b", "1/3", "2/3", 0.4262], ["Sn", "1c", "2/3", "1/3", 0.5416], ["H", "1b", "1/3", "2/3", 0.116]], "relaxed_in": "r²SCAN+rVV10", "starting_structure": "a guess, made by putting other elements into another crystal's structure, with its cell estimated from like compounds, by learned potentials and a fit to DFT's volumes"}, "ground_state": {"method": "r²SCAN+rVV10", "program": "dft", "energy_above_hull_meV_per_atom": 0, "magnetic_order": "none"}, "notes_on_the_results": {"notes": ["r²SCAN's gap with the coupling, 0.30 eV, is well under HSE06's with spin–orbit coupling, 0.54, which can make the spin splittings many times too large.", "Without the coupling, the valence edge at A has three levels within 342 meV. With it, the second pair of levels there lies 201 meV lower than the first, and the third 567 meV lower. The closest fit to one threefold level has a split-off energy of 357 meV. That doesn't count as a value, since levels so far apart may be unrelated, and fit by chance.", "Without the coupling, the conduction edge isn't a threefold level that lies clear of the other bands, so it gets no split-off energy.", "Spins at the valence edge: the band's two branches lie within 1 meV of each other. Near A they have no splitting that is linear in k, or one with a coefficient under 0.05 eV Å. The fit gives about 0.015, which is too small to be resolved here.", "Spins at the conduction edge: the band's two branches lie within 1 meV of each other. Near A they part by 2αk, with a linear coefficient α of 0.28 eV Å across [0 0 1] and next to nothing along it. The spins circle round the point at right angles to k, in Rashba's pattern. Their component along any one axis makes up at most 50% of their squared length, with each direction of k weighted by its splitting squared. Rashba's pattern makes up 100% of the spins' squared length, with the same weights.", "The remaining notes are on the crystal's structure and ground state.", "In r²SCAN+rVV10, a gap as narrow as this crystal's is often half the real one, or less."]}, "run_times": {"this_property": ["r²SCAN single point, 2 runs (4 atoms): 9 s (100 k-points) and 11 s (448 k-points) on 4 vCPUs (Intel Xeon).", "r²SCAN single point with band energies, 2 runs (4 atoms, 288 k-points): 14 s (bands at 3 k-points) and 31 s (bands at 132 k-points) on 4 vCPUs (Intel Xeon).", "r²SCAN+SOC single point with band energies (4 atoms, 144 k-points, with a search for the band edges over many further k-points): 31 s on 16 vCPUs (Intel Xeon).", "Together these used 13 vCPU-minutes."]}}